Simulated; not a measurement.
{"formula": "HfNb2Mo", "space_group": "P4/mmm", "property": "plasma frequency and Fermi velocity", "method": {"name": "r²SCAN", "program": "The DFT code and BoltzTraP2 26.3.1", "known_error": "In our tests on 28 metals, its plasma frequencies missed the measured ones by 13% in the median and were mostly too high, most of all in the magnets Fe and FeSn, at 1.7 and 2.6 times the measured."}, "notes": ["BoltzTraP2 interpolated the bands from 252 irreducible k-points. The sums over the Fermi surface are at 300 K, without spin–orbit coupling. The plasma frequency is Drude's, unscreened. All electrons are taken to have one mean free path λ, which isn't calculated. Correlations that make electrons heavier are left out."], "structure": {"cell": {"a": 3.25, "c": 6.943}, "sites": [["Hf", "1a", 0, 0, 0], ["Nb", "2h", 0.5, 0.5, 0.2774], ["Mo", "1b", 0, 0, 0.5]], "relaxed_in": "r²SCAN", "starting_structure": "a calculated one from the Alexandria database"}, "values": {"plasma_frequency_eV": 6.12, "rms_fermi_velocity_1e5_m_per_s": 4.65, "resistivity_times_mean_free_path_1e-16_ohm_m2": 6.69, "lowest_plasma_frequency_eV": 5.26, "highest_plasma_frequency_eV": 6.51, "resistivity_times_mean_free_path_along_best_axis_1e-16_ohm_m2": 5.86, "resistivity_times_mean_free_path_along_worst_axis_1e-16_ohm_m2": 9.33}, "ground_state": {"method": "r²SCAN", "program": "dft", "energy_above_hull_meV_per_atom": 58, "magnetic_order": "none"}, "notes_on_the_results": {"notes": ["The plasma frequency is 6.51 eV in the ab plane and 5.26 along c, with a root mean square of 6.12. On their own k-mesh, these sums have 1.22 states per eV and atom at the Fermi level.", "The resistivity times λ is 5.86 × 10⁻¹⁶ Ω m² in the ab plane and 9.33 along c, with a harmonic mean of 6.69.", "The remaining notes are on the crystal's structure and ground state.", "Another structure of this formula, one from Alexandria in space group Immm, lies 38 meV per atom below the crystal."]}, "run_times": {"this_property": ["r²SCAN single point with band energies, 3 runs (4 atoms, 576 k-points): from 12 s (bands at 105 k-points) to 21 s (bands at 320 k-points) on 4 vCPUs (Intel Xeon), summing to 49 s.", "BoltzTraP2, band interpolation and Boltzmann transport, 2 runs (4 atoms, 6 bands): 6 s (105 irreducible k-points) and 8 s (252 irreducible k-points) on 4 vCPUs (AMD EPYC).", "Together these used 4.2 vCPU-minutes."]}}